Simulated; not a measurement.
{"formula": "C14H10Br2N2", "space_group": "P2_1/c", "property": "effective masses", "method": {"name": "r²SCAN+rVV10 without spin–orbit coupling or phonons, as the bare bands' conductivity masses, averaged over each edge's carriers at 300 K", "program": "The DFT code and BoltzTraP2 26.3.1"}, "notes": ["A carrier's mass is the harmonic mean over directions.", "The distance to the next band is the least at one k-point, among the states within 0.1 eV of the edge.", "A density-of-states mass gives the effective density of states at 300 K, and can lie under the conductivity mass where a band isn't parabolic.", "Values are capped at 50 mₑ. A heavier mass is only rough, and the interpolation's noise can make it far too light.", "Coordinates of k are in the reciprocal axes of the conventional cell.", "The remaining notes are on the crystal's structure and ground state.", "In a crystal of molecules, the gap in r²SCAN+rVV10 was typically 35 to 45% narrower than by G₀W₀ in our tests."], "caution": "Some of these results are doubtful; see the notes after them.", "structure": {"cell": {"a": 6.81, "b": 3.885, "c": 23.131, "beta": 90.05}, "sites": [["C", "4e", -0.0119, 0.0864, 0.3228], ["C", "4e", 0.0496, 0.2318, 0.4387], ["C", "4e", 0.1264, 0.6783, 0.5868], ["C", "4e", 0.1575, 0.7523, 0.645], ["C", "4e", 0.1648, 0.0013, 0.349], ["C", "4e", 0.2004, 0.069, 0.4076], ["C", "4e", 0.3804, 0.529, 0.9368], ["H", "4e", 0.0359, 0.5283, 0.2224], ["H", "4e", 0.0768, 0.2198, 0.9841], ["H", "4e", 0.2389, 0.551, 0.5614], ["H", "4e", 0.2949, 0.6847, 0.6658], ["H", "4e", 0.4879, 0.6856, 0.9138], ["N", "4e", 0.4125, 0.0638, 0.4895], ["Br", "4e", 0.3613, 0.7029, 0.8013]], "relaxed_in": "r²SCAN+rVV10", "starting_structure": "a measured one from the Crystallography Open Database"}, "values": {"electron_mass_mₑ": 2.6, "electron_masses_by_direction_mₑ": {"along a": 1.1, "along b": 4.0, "along c": "over 50"}, "electron_density_of_states_mass_mₑ": 3.7, "effective_density_of_conduction_states_at_300_K_per_cm3": 1.8e+20, "conduction_bottom_at": "zone-boundary point k = (0.5, 0.5, 0)", "distance_to_the_next_conduction_band_eV": 0.0, "hole_mass_mₑ": 8.3, "hole_masses_by_direction_mₑ": {"along b": 5.0, "along a": 6.5, "along c": "over 50"}, "hole_density_of_states_mass_mₑ": 6.8, "effective_density_of_valence_states_at_300_K_per_cm3": 4.4e+20, "valence_top_at": "Γ", "distance_to_the_next_valence_band_eV": 0.0}, "ground_state": {"method": "r²SCAN+rVV10", "program": "dft", "energy_above_hull_meV_per_atom": 359, "magnetic_order": "none"}, "notes_on_the_results": {"notes": ["Electrons, whose edge lies at the zone-boundary point k = (0.5, 0.5, 0): 1.08 mₑ along a, 4.03 along b and 2000 along c, with a harmonic mean of 2.55. Their density-of-states mass, with all bands and valleys, is 3.74 mₑ. Two bands meet at the edge, to within 5 meV.", "Holes, whose edge lies at Γ: 4.99 mₑ along b, 6.45 along a and 140 along c, with a harmonic mean of 8.28. Their density-of-states mass, with all bands and valleys, is 6.77 mₑ. At the edge's own wavevector, the next band lies 0.01 eV lower. Among the states within 0.1 eV of the edge, that vertical distance falls to zero.", "The remaining notes are on the crystal's structure and ground state.", "Its volume ends 7% smaller than in the measured structure from which it began. The calculation leaves out thermal and zero-point expansion."], "on_the_method": {"known_error": "We have no test on crystals of molecules or on bands as narrow as its holes', whose masses depend strongly on the functional, and whose real carriers often hop as small polarons."}}, "run_times": {"this_property": ["r²SCAN+rVV10 single point with band energies, 6 runs (56 atoms, 18 k-points): from 6 s (bands at 1 k-point) to 58 s (bands at 320 k-points) on 16 vCPUs (AMD EPYC), summing to 3.4 min.", "BoltzTraP2, band interpolation and Boltzmann transport (56 atoms, 6 bands, 413 irreducible k-points): 4 s on 4 vCPUs (AMD EPYC).", "Together these used 54 vCPU-minutes."]}}